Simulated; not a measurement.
{"formula": "Ti6NiZn5", "space_group": "Immm", "property": "relaxed structure and formation energy", "method": {"name": "r²SCAN", "program": "dft", "known_error": "On magnetic metals in our tests, it missed measured formation enthalpies by 0.08 eV per atom and volumes by 2% on average. Its competing phases and elements may have used any of our builds. Put on one zero, their energies agreed within 0.13 meV per atom in nine of ten, but about one magnetic run in fifty ended in another state."}, "notes": ["A learned potential took the relaxation's first steps, and DFT finished it. No distortion of lower symmetry was looked for, except any that an order of spins or orbitals brings, so the crystal may be unstable against one.", "The hull is built from a list of measured and predicted phases of these elements, in the same method. Most of those were relaxed by a learned potential and then loosely by DFT, which in a few left the potential's cell as it was.", "In our tests the cohesive energies of 22 transition metals missed by 0.4 eV per atom on average, and a compound carries its elements' errors in proportion.", "The states at the Fermi level are averaged over about 0.1 eV.", "A label such as Ti1 counts that element's sites, in the structure's order.", "The formation energy is relative to ω-Ti (lower in r²SCAN than its usual form), ferromagnetic fcc Ni and hcp Zn.", "Our list of phases has no other structure of this formula, so none was compared.", "r²SCAN can give a metal moments that are too large, or that the real one lacks, and can choose the wrong order."], "caution": "Some of these results are doubtful; see the notes after them.", "structure": {"cell": {"a": 4.449, "b": 6.124, "c": 13.279}, "sites": [["Ti", "4g", 0, 0.2363, 0], ["Ti", "8l", 0, 0.2578, 0.3389], ["Ni", "2b", 0, 0.5, 0.5], ["Zn", "2c", 0.5, 0.5, 0], ["Zn", "4i", 0, 0, 0.1743], ["Zn", "4j", 0.5, 0, 0.3324]], "relaxed_in": "r²SCAN", "before_relaxation": {"source": "a calculated one from the Alexandria database", "space_group": "Immm", "cell": {"a": 4.429, "b": 6.261, "c": 13.247}, "sites": [["Ti", "4g", 0, 0.2407, 0], ["Ti", "8l", 0, 0.2556, 0.3378], ["Ni", "2b", 0, 0.5, 0.5], ["Zn", "2c", 0.5, 0.5, 0], ["Zn", "4i", 0, 0, 0.1724], ["Zn", "4j", 0.5, 0, 0.333]]}}, "values": {"formation_energy_eV_per_atom": -0.241, "energy_above_hull_meV_per_atom": 45, "cohesive_energy_eV_per_atom": 3.58, "band_gap_eV": 0.0, "states_at_fermi_level_per_eV_per_atom": 0.53, "unenhanced_sommerfeld_coefficient_mJ_per_K2_per_mol_of_atoms": 1.25, "density_g_per_cm3": 6.18, "volume_Å3_per_atom": 15.08, "magnetic_order": "antiferromagnetic", "kind_of_order_is_decided_in_this_method": true, "net_moment_μB_per_formula_unit": 0.0, "dimensions_of_bonding": 3, "is_polar": false, "nearest_neighbours_Å": {"Ti–Ni": 2.6, "Ti–Zn": 2.66}, "neighbours": {"Ti1": "2 Ni at 2.65 Å, 6 Zn (2 at 2.73 and 4 at 2.75 Å) and 6 Ti (1 at 2.89, 4 at 3.09 and 1 at 3.23 Å)", "Ti2": "1 Ni at 2.60 Å, 7 Zn at 2.66 to 2.73 Å and 6 Ti at 2.97 to 3.24 Å", "Ni": "8 Ti (4 at 2.60 and 4 at 2.65 Å) and 2 Zn at 3.06 Å", "Zn1": "8 Ti (4 at 2.66 and 4 at 2.75 Å), 2 Ni at 3.06 Å and 4 Zn at 3.15 Å", "Zn2": "8 Ti (4 at 2.68, 2 at 2.70 and 2 at 2.73 Å) and 4 Zn at 3.06 Å", "Zn3": "8 Ti (2 at 2.72, 4 at 2.73 and 2 at 2.75 Å) and 6 Zn (4 at 3.06 and 2 at 3.15 Å)"}, "lowest_mixture_of_other_formulas": [{"formula": "TiZn", "space_group": "P4/mmm", "share_of_atoms": 0.833, "formation_energy_eV_per_atom": -0.263, "structure_is_by_analogy": true}, {"formula": "TiNi", "space_group": "Cmcm", "share_of_atoms": 0.167, "formation_energy_eV_per_atom": -0.4, "structure_is_from": "the Materials Project"}], "energy_above_that_mixture_meV_per_atom": 45}, "notes_on_the_results": {"notes": ["In its magnetic order, a distortion strains the crystal by up to 0.3% and shifts atoms by up to 0.03 Å, which is averaged out in the structure that is given."]}, "run_times": {"relaxation_and_ground_state": ["The learned potential PET-OMat, first guess at the structure, which DFT may not use (12 atoms): 15 s on 4 vCPUs (AMD EPYC).", "r²SCAN single point, 6 runs (12 atoms): from 14 s (200 k-points, light settings) to 41 s (200 k-points, spin-polarised, light settings) on 4 vCPUs (AMD EPYC), summing to 2.5 min.", "r²SCAN single point, 14 runs (spin-polarised): from 10 s (12 atoms, 240 k-points, light settings) to 63 s (24 atoms, 288 k-points) on 16 vCPUs (AMD EPYC), summing to 7.0 min.", "r²SCAN relaxation, 2 runs (spin-polarised): 19 s (12 atoms, 192 k-points, 5 steps) and 91 s (24 atoms, 120 k-points, 7 steps) on 16 vCPUs (AMD EPYC).", "r²SCAN single point with band energies (24 atoms, 288 k-points, bands at 196 k-points, spin-polarised): 99 s on 16 vCPUs (AMD EPYC).", "Together these used 3.0 vCPU-hours."]}}